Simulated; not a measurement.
{"formula": "HfFe2", "space_group": "Fd-3m", "property": "orbital make-up of the electronic states", "method": {"name": "r²SCAN, with Löwdin's projections of the states", "program": "our DFT code", "known_error": "In our tests on 61 crystals, our DFT code and VASP agreed within 0.05 eV on a centre and 1 point on a share nine times in ten, but another choice of orbitals often changes a share by 10 to 60% of itself, and typically moves a centre by 0.1 eV, or by 0.3 for an early metal's d and 0.7 for a metal's p."}, "notes": ["Our DFT code projects the states on free atoms' orbitals, made orthogonal by Löwdin's method, and our own script averages over energy, so counts and shares are approximate.", "A shell's centre is the mean energy of the middle 80% of its filled states, over all its element's atoms, and its marks are the means around their 10% and 90% points. Its count includes its share of the bonds, so a formally empty shell has one too.", "Energies are from the Fermi level, and states are counted down to −12 eV, or −17 for Hf 5d. A shell may have gaps between its marks, so its centre is a mean and needn't be a level. Weight in a distant band can pull a mark far out, and the centre too.", "Densities of states are of both spins, and are converged to about 5%, except beside narrow peaks and in dips. Those at the Fermi level are averaged over about 0.1 eV, so beside a steep edge they take in its tail.", "The rest of the states lies in shells that aren't named, such as most elements' outer s, or in no orbital, as between the atoms. Most metals' empty p shells aren't projected on, so their neighbours' counts and shares take in part of that weight.", "These states are calculated without spin–orbit coupling, which would split Hf 5d.", "The remaining notes are on the crystal's structure and ground state.", "r²SCAN can give a metal moments that are too large, or that the real one lacks, and can choose the wrong order."], "values": {"filled_shells": {"Hf 5d": {"electrons_per_atom": 3.2, "centre_eV": -2.4, "lower_mark_eV": -4.6, "upper_mark_eV": -0.8}, "Fe 3d": {"electrons_per_atom": 6.7, "centre_eV": -2.52, "lower_mark_eV": -4.3, "upper_mark_eV": -1.0}}, "states_at_the_fermi_level_per_eV_per_atom": 0.47, "mean_states_per_eV_per_atom_in_ranges_from_the_fermi_level": {"−1.5 to 0 eV": 1.17, "−0.3 to 0 eV": 0.5, "0 to 0.3 eV": 0.46, "0 to 1.5 eV": 0.99}, "shares_at_the_fermi_level_percent": {"Fe 3d": 53, "Hf 5d": 28, "the rest": 20}, "states_at_the_fermi_level_per_eV_per_atom_of_its_element": {"Hf 5d": 0.39, "Fe 3d": 0.37}}, "structure": {"origin_choice": 2, "cell": {"a": 7.031}, "sites": [["Hf", "8a", 0.125, 0.125, 0.125], ["Fe", "16d", 0.5, 0.5, 0.5]], "relaxed_in": "r²SCAN", "starting_structure": "a calculated one from the Materials Project"}, "ground_state": {"method": "r²SCAN", "program": "our DFT code", "energy_above_hull_meV_per_atom": 0, "magnetic_order": "ferrimagnetic"}, "notes_on_the_results": {"notes": ["Within 1.5 eV of the Fermi level the density of states, per eV and atom and averaged over about 0.1 eV, is highest (2.45) at −1.25 eV. It stays above half of that from −1.88 to −0.83 eV. Within 1.5 eV of the Fermi level it is lowest (0.26) at −0.45 eV."]}, "run_times": {"this_property": ["Our DFT code, r²SCAN single point with density of states (6 atoms, 9×9×9 k-mesh, 16×16×16 k-mesh for the density of states, spin-polarised): 22 s on 4 vCPUs (AMD EPYC)."]}}